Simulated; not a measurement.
{"formula": "Nb2C", "space_group": "P-31m", "property": "electron–phonon coupling and superconductivity", "method": {"name": "Harmonic phonons and their coupling to the electrons by linear response in r²SCAN, without spin–orbit coupling, and then the isotropic Eliashberg equations, with an assumed μ* of 0.13, the conventional value (arXiv:cond-mat/9604124), which we take at the phonons' root mean square energy", "program": "dft", "known_error": "In our tests on 39 superconductors it gave 0.3 to 5.5 times the measured transition temperature, and typically 1.3 times, on 20 its λ was typically 1.5 times the value inferred from experiment, and a few metals that hardly superconduct, or don't, got transitions of up to 12 K."}, "notes": ["The mesh of phonons stands for a supercell 12 Å wide. The electrons' smearing of 0.4 eV, with which the phonons were calculated, can hide a weak charge-density wave. For the sums over the Fermi surface, the phonons and their coupling were interpolated onto a much denser mesh.", "A transition temperature of zero means that none was found down to 0.1 K."], "caution": "Some of these results are doubtful; see the notes after them.", "structure": {"cell": {"a": 5.431, "c": 4.949}, "sites": [["Nb", "6k", 0.3376, 0, 0.2491], ["C", "1a", 0, 0, 0], ["C", "2d", "1/3", "2/3", 0.5]], "relaxed_in": "r²SCAN", "starting_structure": "a calculated one from the Materials Cloud three-dimensional crystals database, as copied in the data set Massive Atomic Diversity"}, "values": {"electron_phonon_coupling_lambda": 0.33, "lambda_by_the_element_that_moves": {"Nb": 0.29, "C": 0.04}, "three_lowest_branches_share_of_lambda_percent": 22, "most_strongly_coupled_share_of_the_zone_that_gives_half_of_lambda_percent": 41, "superconducting_temperature_K": 0.0, "superconducting_temperature_at_other_mu_star_K": {"0.10": 0.28, "0.16": 0}, "superconducting_temperature_anisotropic_K": 0.0, "sommerfeld_coefficient_with_phonon_enhancement_mJ_per_K2_per_mol_of_formula_units": 3.3, "states_of_both_spins_at_fermi_level_per_eV_per_atom": 0.35, "plasma_energy_eV": 3.1, "root_mean_square_fermi_speed_1e6_m_per_s": 0.39, "coupling_weighted_logarithmic_mean_phonon_energy_meV": 24, "coupling_weighted_root_mean_square_phonon_energy_meV": 33, "lambda_times_mean_square_phonon_energy_meV2": 360, "phonon_energy_below_which_half_of_lambda_lies_meV": 22, "highest_phonon_energy_meV": 83}, "measured": ["Measured on Nb2C (orthorhombic): Sommerfeld coefficient 0.28 mJ/(K²·mol of atoms) (low-temperature specific heat).", "Measured on NbC0.5 (alloy, orthorhombic): Sommerfeld coefficient 0.559 mJ/(K²·mol of atoms)."], "ground_state": {"method": "r²SCAN", "program": "dft", "energy_above_hull_meV_per_atom": 21, "magnetic_order": "none"}, "notes_on_the_results": {"notes": ["With an eighth of the points on the mesh for the Fermi surface, λ comes out 3% higher. The density of states on the mesh for the Fermi surface is 4% below the converged one, so λ is probably about as much too low. The figure that is given for the states at the Fermi level is the converged one, and not the mesh's. The phonons' own mesh wasn't refined. At q = (0, 0, 0.5) and q = (0.5, 0, 0.5) in the reciprocal axes of the cell that is given, where a distortion would double the primitive cell, the phonons are merely interpolated, so an instability there could be missed.", "The remaining notes are on the crystal's structure and ground state.", "The crystal lies 21 meV per atom above another structure of this formula, one from the Materials Project in space group Pnma."]}, "run_times": {"this_property": ["r²SCAN single point, 2 runs (9 atoms): 5 s (81 k-points) and 8 s (810 k-points) on 4 vCPUs (AMD EPYC).", "r²SCAN relaxation (9 atoms, 392 k-points, 3 steps): 6 s on 16 vCPUs (AMD EPYC).", "r²SCAN DFPT electron–phonon coupling with its ground state, Boltzmann resistivity and Eliashberg equations (9 atoms, 324 k-points, 12-point q-mesh, 6,144-point fine k- and q-mesh): 48 min on 60 vCPUs (Intel Xeon).", "Together these used 48 vCPU-hours."]}}